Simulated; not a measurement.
{"formula": "SrAgP", "space_group": "P6_3/mmc", "property": "point defect", "of": {"defect": "interstitial P"}, "method": {"name": "r²SCAN supercell at one k-point, searched from several starting structures in PBEsol, corrected for its size, and set against HSE06's band edges", "program": "VASP 6.6.1, with our DFT code for the band edges and the permittivity, and pydefect 0.10.1 for the correction", "known_error": "This sort of defect wasn't checked systematically, but donors' levels deeper than 0.1 eV were 0.4 eV from measured ones on average, and anion vacancies' 0.6 eV; formation energies were 0.5 eV off for Schottky and Frenkel pairs, nearly all in halides, and a like calculation of neutral oxygen vacancies was 0.8 eV off."}, "notes": ["Charges from −1 to −3 were calculated, in a supercell of 48 atoms whose images lie 11.3 Å apart. There, at one mean-value k-point, away from Γ, VASP relaxed nine defect structures with PBEsol, and then, with r²SCAN, the best at each charge that the defect held. A relaxation stops, often at its first step in the second functional, once it is predicted to gain under 4 meV more in the first or 8 meV in the second, and that gain is counted. One that runs out of steps may have up to 50 meV left. The size correction (after Kumagai and Oba) uses a static permittivity of 20 to 24 by axis."], "caution": "Some of these results are doubtful; see the notes after them.", "values": {"host_band_gap_eV": 0.89, "stable_charges": [0, -1], "further_charges_may_be_stable": true, "transition_levels": [{"charges": "0/-1", "above_valence_band_eV": 0.01, "below_conduction_band_eV": 0.88, "kind": "shallow acceptor"}], "formation_energy_with_fermi_level_at_valence_band_top_eV": {"0": 1.5, "-1": 1.5, "-2": 2.53, "-3": 3.45}, "formation_energy_with_fermi_level_in_mid_gap_eV": 1.06, "growth_for_these_energies": {"favours_the_defect": "most", "chemical_potentials_from_elements_at_0_K_eV": {"P": -0.23}, "in_equilibrium_with": ["elemental Ag", "solid SrP₃ from the Materials Project"]}, "opposite_growth": {"chemical_potentials_from_elements_at_0_K_eV": {"P": -1.66}, "in_equilibrium_with": ["solid SrAg₅ from the Materials Project", "solid Sr₃P₂ from the Materials Project"], "adds_to_formation_energy_eV": 1.43}}, "structure": {"cell": {"a": 4.407, "c": 8.321}, "sites": [["Sr", "2a", 0, 0, 0], ["Ag", "2c", "1/3", "2/3", 0.25], ["P", "2d", "1/3", "2/3", 0.75]], "relaxed_in": "r²SCAN", "starting_structure": "a measured one from the Crystallography Open Database"}, "ground_state": {"method": "r²SCAN", "program": "our DFT code", "energy_above_hull_meV_per_atom": 0, "magnetic_order": "none"}, "notes_on_the_results": {"notes": ["Aligned by the mean electrostatic potential, HSE06's valence-band top lies 0.28 eV below r²SCAN's, and its conduction-band bottom 0.03 eV above r²SCAN's, whose gap is 0.58 eV with the supercell's settings. Unless it is said below, a deep level stays put while those edges move, so its depth changes by that edge's shift.", "The level (0/−1) is shallow: no supercell had that charge, and a hydrogen-like model with a calculated band mass of 0.2 free-electron masses binds it by under 0.01 eV.", "At a charge of −1, it has 1 P at 2.27 Å and 3 Ag at 2.63 to 2.71 Å, and one P atom has moved 1.1 Å away from it.", "At a charge of −3 it or the atoms near it can rearrange, but the best such structure that was found misses being stable by 0.17 eV where it comes nearest: it has 4 Ag at 2.62 to 2.67 Å, 1 P at 2.79 Å and 3 Sr at 2.81 Å, and one P atom has moved 1.4 Å away from it.", "From its element at 0 K, whatever else that would form, it costs 0.23 eV less.", "No run was made at a charge of 0, so a deeper state there isn't ruled out. No run was made at a positive charge, since the search stops where PBEsol shows no level of the defect's own for more holes, so such a state isn't ruled out.", "At a charge of −2, where it isn't stable, the last carriers may be the band's own, which only so small a cell holds near the defect. Only its likeliest places were calculated, so a lower one may have been missed. Only the nearest neighbours are listed, so longer bonds may be left out.", "The remaining notes are on the crystal's structure and ground state.", "At its size, the gap in r²SCAN is typically 20 to 40% too narrow, by our tests, and can be under half the real one."]}, "run_times": {"this_property": ["Our DFT code, r²SCAN single point (6 atoms, 75 k-points): 5 s on 4 vCPUs (AMD EPYC).", "Our DFT code, HSE06 single point with band energies (6 atoms, 144 k-points, bands at 1 k-point): 20 s on 16 vCPUs (AMD EPYC).", "Our DFT code, r²SCAN single point with band energies (6 atoms, 196 k-points, bands at 4 k-points): 8 s on 4 vCPUs (AMD EPYC).", "Our DFT code, r²SCAN DFPT Γ-point phonons, permittivity and Born charges with their ground state (6 atoms, 405 k-points, further k-points of its own for the field's response): 49 s on 16 vCPUs (AMD EPYC).", "pydefect, finite-size charge corrections, 12 runs: 2 to 3 s each on 4 vCPUs, summing to 26 s.", "Its runs, timed or not, include those on the perfect crystal, and any on an element, but not those behind its hull of competing phases."]}}